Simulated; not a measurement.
{"formula": "VW2B4", "space_group": "Immm", "property": "optical response and colour of a metal", "method": {"name": "r²SCAN", "program": "dft", "known_error": "In our tests on 21 metals, its reflectance near 633 nm missed the measured one by 4 percentage points in the median, but by 19 to 28 in copper, TiN and AuAl₂, and in an earlier test by 38 in VN."}, "notes": ["The spectrum is that of independent particles, without local fields or spin–orbit coupling. The free electrons' damping isn't calculated, but taken as 0.1 eV. The transitions between bands are smeared by 0.1 eV, and their lifetimes, which would smooth peaks and dips, are left out.", "A reflectance is a flat surface's at normal incidence, and the colour is that of its mirror reflection in daylight. They and ε are means over polarisations. The film is free-standing and has that mean ε, and the sunlight is AM1.5G. The sphere is far smaller than the wavelength, and a value for a range is a mean over photon energy.", "These are the figures of the magnetic order that is given, and can change much with that order. The plasma energy and colour can be far off if the moments are false.", "The lowest plasmon is taken as the first energy at which ε₁ rises through zero with an ε₂ under 2, or under 5 if that zero is sharp."], "caution": "The crystal's structure or ground state is in some doubt; see the notes after the results.", "values": {"unscreened_plasma_energy_of_free_electrons_eV": 4.88, "least_unscreened_plasma_energy_over_polarisations_eV": 4.24, "polarisation_of_plasmon_and_onset": "along b", "lowest_plasmon_eV": null, "interband_onset_eV": null, "reflectance_percent": {"450 nm": 52, "550 nm": 58, "633 nm": 63, "650 nm": 65}, "permittivity_at_633_nm": {"ε1": -9.1, "ε2": 19}, "interband_ε2": {"0.5 eV": 107, "0.75 eV": 96, "1 eV": 56, "1.25 eV": 42, "1.5 eV": 31, "2 eV": 19, "3 eV": 11, "5 eV": 11}, "plasmonic_quality_−ε1/ε2_at_633_nm": 0.47, "colour_CIELAB": {"L*": 81, "a*": 1, "b*": 7, "C*": 7}, "sunlight_absorbed_by_an_opaque_piece_percent": 34, "daylight_through_a_10_nm_film_percent": 24, "width_of_hyperbolic_range_eV": 0.0, "absorption_of_a_small_sphere_in_water_um2_per_um3": {"400 to 700 nm": 17, "700 to 1350 nm": 3.4}, "mean_interband_ε2_from_800_to_2500_nm": 64}, "structure": {"cell": {"a": 3.049, "b": 3.118, "c": 13.687}, "sites": [["V", "2a", 0, 0, 0], ["W", "4j", 0.5, 0, 0.1851], ["B", "4i", 0, 0, 0.4373], ["B", "4j", 0.5, 0, 0.369]], "relaxed_in": "r²SCAN", "starting_structure": "a calculated one, made by putting other elements into a structure from the Materials Project or the Crystallography Open Database and relaxing it with the learned potential PET-OMat"}, "ground_state": {"method": "r²SCAN", "program": "dft", "energy_above_hull_meV_per_atom": 32, "magnetic_order": "antiferromagnetic"}, "notes_on_the_results": {"notes": ["The free electrons' plasma energy is 4.88 eV (4.2 along a, 5.3 along b and 5.1 along c). The plasmon is given for light polarised along b, where the crystal conducts best. That polarisation's ε₁ first rises through zero at 3.46 eV, but with an ε₂ of 13 that is too damped to count as a plasmon. That polarisation has no plasmon up to 24 eV.", "For light polarised along b, the ε₂ of the transitions between bands is already over 1 at 0.3 eV, the lowest energy that is looked at, so no onset is given.", "At 633 nm, depending on the polarisation, it reflects 59% along a, 67% along b and 65% along c, a contrast of 9 points by the unrounded values.", "The absorption of a small sphere of it in water has no strong, clear peak between 0.5 and 5 eV, but rises to 40 μm² per μm³ by 5 eV. The sphere's plasmon needs ε₁ near −3.5 and a small ε₂.", "From 6.38 eV to 7.19 eV, ε₁ is negative for one polarisation and positive for another, and that is the widest of several such stretches. But to count as hyperbolic it has to be larger in size than ε₂ in both, and no such range is 0.05 eV wide. Within that stretch it comes nearest at 6.76 eV, where ε is 1.7 + 9.0i along a, −1.8 + 9.3i along b and 0.41 + 9.2i along c.", "The remaining notes are on the crystal's structure and ground state.", "Only some starts reach its moments, and DFT often gives such a metal moments that the real one lacks, so this one's may not be real."]}, "run_times": {"this_property": ["r²SCAN single point with independent-particle optics (14 atoms, 800 k-points, 132 bands, k·p interpolation between the k-points, spin-polarised): 2.8 min on 16 vCPUs (AMD EPYC)."]}}